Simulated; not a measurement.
{"formula": "Co3B", "space_group": "Pnma", "property": "relaxed structure and formation energy", "method": {"name": "r²SCAN", "program": "dft", "known_error": "On magnetic metals in our tests, it missed measured formation enthalpies by 0.08 eV per atom and volumes by 2% on average."}, "notes": ["A learned potential took the relaxation's first steps, and DFT finished it. No distortion of lower symmetry was looked for, except any that an order of spins or orbitals brings, so the crystal may be unstable against one.", "The hull is built from a list of measured and predicted phases of these elements, in the same method. Most of those were relaxed by a learned potential and then loosely by DFT, which in a few left the potential's cell as it was.", "In our tests the cohesive energies of 22 transition metals missed by 0.4 eV per atom on average, and a compound carries its elements' errors in proportion.", "The states at the Fermi level are averaged over about 0.1 eV.", "A label such as Co1 counts that element's sites, in the structure's order.", "r²SCAN puts the magnetic metals Cr, Fe and Co too low in energy beside many of their compounds, so one that has been made can seem unstable, most of all where that element is among its competing phases. In our tests, the formation energies of CoSb, Co₂P, Zr₂Co, HfCo₂, FeGe, FeSi and Cr₃Si lay about 0.1 to 0.2 eV per atom above measured ones, but those of Pt's alloys with Cr or Fe (CrPt₃, FePt, FePt₃ and Fe₃Pt) lay about as far below.", "r²SCAN can give a metal moments that are too large, or that the real one lacks, and can choose the wrong order."], "structure": {"cell": {"a": 5.11, "b": 6.571, "c": 4.403}, "sites": [["Co", "4c", 0.0228, 0.25, 0.1344], ["Co", "8d", 0.1838, 0.0594, 0.6507], ["B", "4c", 0.3801, 0.25, 0.9392]], "relaxed_in": "r²SCAN", "before_relaxation": {"source": "a measured one from the Crystallography Open Database", "space_group": "Pnma", "cell": {"a": 5.221, "b": 6.631, "c": 4.408}, "sites": [["Co", "4c", 0.036, 0.25, 0.148], ["Co", "8d", 0.186, 0.063, 0.672], ["B", "4c", 0.39, 0.25, 0.95]]}}, "values": {"formation_energy_eV_per_atom": -0.107, "energy_above_hull_meV_per_atom": 36, "cohesive_energy_eV_per_atom": 5.2, "band_gap_eV": 0.0, "states_at_fermi_level_per_eV_per_atom": 0.78, "unenhanced_sommerfeld_coefficient_mJ_per_K2_per_mol_of_atoms": 1.84, "density_g_per_cm3": 8.43, "volume_Å3_per_atom": 9.24, "magnetic_order": "ferromagnetic", "kind_of_order_is_decided_in_this_method": true, "net_moment_μB_per_formula_unit": 4.25, "dimensions_of_bonding": 3, "is_polar": false, "nearest_neighbours_Å": {"Co–B": 2.01}, "neighbours": {"Co1": "2 B at 2.01 and 2.02 Å (136° apart) and 12 Co at 2.48 to 2.75 Å [1 more B at 2.63 Å]", "Co2": "3 B (1 at 2.03, 1 at 2.05 and 1 at 2.26 Å) and 11 Co at 2.43 to 2.72 Å", "B": "8 Co at 2.01 to 2.26 Å"}, "lowest_mixture_of_other_formulas": [{"formula": "CoB", "space_group": "Pnma", "share_of_atoms": 0.5, "formation_energy_eV_per_atom": -0.287, "structure_is_from": "the Materials Project"}, {"formula": "Co", "share_of_atoms": 0.5}], "energy_above_that_mixture_meV_per_atom": 36}, "measured": ["Measured at an unlisted temperature: a = 5.221 Å, b = 6.631 Å and c = 4.408 Å (Bulletin de la Societe Chimique de France, page 422, 1959; COD 1008999). The relaxed volume is 3.1% smaller. In the measured cell, the relaxed fractional coordinates put every atom within 0.10 Å of its measured place.", "The measured magnetic order is ferromagnetic, at 5 K, by SQUID magnetometry, on nanoparticles (Zieschang et al., Inorganic Chemistry, 2019).", "The measured net moment is 3.3 μB per formula unit, at a low temperature, on a bulk sample (quoted by Zieschang et al., Inorganic Chemistry, 2019).", "The measured Curie temperature is 750 K, on a bulk sample (quoted by Zieschang et al., Inorganic Chemistry, 2019).", "A real order can be non-collinear, or repeat over a longer distance than any of the few arrangements that are calculated.", "A measured moment includes the orbital part, which a calculation without spin–orbit coupling leaves out.", "Measured: Sommerfeld coefficient 5.287 mJ/(K²·mol of atoms).", "Measured: band gap 0 eV (a metal, no gap).", "Measured: density 8.13 g/cm³ (orthorhombic).", "Measured: density 8.13 g/cm³ (orthorhombic, theoretical density).", "Measured: saturation moment per atom 0.84 μB (printed per 3d atom).", "Measured: saturation moment per atom 0.84 μB (Fe3C type, bulk magnetic measurements).", "Measured: volume 9.54 Å³/atom (diffraction)."], "notes_on_the_results": {"notes": ["The formation energy is relative to ferromagnetic fcc Co (lower in r²SCAN than its usual form) and α-rhombohedral B.", "Another structure of this formula, one built by analogy with a form of Fe₃B, in space group I-4, lies 2 meV per atom above the crystal, which counts as a tie, and has nearly the same volume.", "The relaxed crystal is itself among the listed phases, one from the Materials Project, and the Materials Project or the COD lists a sample in its space group."]}, "run_times": {"relaxation_and_ground_state": ["r²SCAN single point, 2 runs (16 atoms): 32 s (320 k-points, light settings) and 61 s (72 k-points, spin-polarised) on 4 vCPUs (Intel Xeon).", "r²SCAN single point, 12 runs (16 atoms, spin-polarised): from 31 s (336 k-points, light settings) to 4.4 min (320 k-points, light settings) on 16 vCPUs, summing to 22 min.", "r²SCAN single point (32 atoms, 168 k-points, spin-polarised, light settings): 68 s on 32 vCPUs (AMD EPYC).", "r²SCAN relaxation, 3 runs (16 atoms, 240 k-points, spin-polarised): from 2.6 min (6 steps) to 9.4 min (10 steps) on 16 vCPUs (AMD EPYC), summing to 17 min.", "r²SCAN single point with band energies (16 atoms, 560 k-points, bands at 270 k-points, spin-polarised): 72 s on 16 vCPUs (AMD EPYC).", "Together these used 12 vCPU-hours."]}}